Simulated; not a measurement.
{"material": "amorphous Si₁O₁.₄₅N₀.₃₆ on In₂AsP", "family": "amorphous insulators on silicon, germanium and other cubic channels", "design": {"channel": "In2AsP", "host": "Si", "guest": "Si", "share": 0.4, "nitrogen": 0.2}, "what": "one periodic stack of amorphous Si₁O₁.₄₅N₀.₃₆ and In₂AsP(001), with two interfaces", "formula": "In48As20N24O98P20Si61", "method": "A stack is periodic, with two abrupt interfaces on In₂AsP(001), and has no native oxide, interlayer, hydrogen or fixed charge. Both of the channel's faces end in In. The insulator has just enough extra anions to take the electrons of the faces' cut bonds. The channel is an unstrained, ordered cell of eight atoms, and not a random alloy. The insulator was melted and quenched between the faces by the learned potential PET-MAD, with every mass set to 25 u, under restraints that keep the channel whole, its back bonds free of anions, the anions apart and the film unpolarised. Then r²SCAN relaxed it for up to about eight steps at one k-point, with the channel's inner planes held, and lined up the two sides by the potentials at their atoms. The insulator's edges are medians over 6 cells of the glass alone, which PET-MAD quenched and r²SCAN relaxed. They are from PBE0 with 1/ε∞ of exact exchange, in one snapshot of PET-MAD's zero-point and 300 K vibrations. The channel's edges are HSE06's at r²SCAN's lattice, with the valence edge raised as spin–orbit coupling raises r²SCAN's. The code is our DFT code, but for the channel's lattice and spin–orbit shift and the glass's ε∞, which are VASP's.", "check_against_measurements": {"summary": "This method failed its check, against internal photoemission from one group on 12 channels and photoemission from seven groups on silicon. Between channels, a change in the insulator's conduction edge over the channel's valence edge was 0.68 eV off (root mean square), where 0.5 was allowed and predicting no change gives 0.70. A change of insulator was 0.69 eV off for electrons, against 0.64, and 0.87 for holes, against 0.92. Without silica, both were about twice as far off as predicting no change. Against internal photoemission, the conduction edges of insulators other than silica lay 0.5 eV too low on silicon, on average, and 0.5 eV too high on germanium. Barriers for holes were 0.7 eV too high on average, and Al₂O₃'s and HfO₂'s on silicon 0.9 to 2.3 eV too high. Nine of the alloy channels weren't compared, SiGe among them. The channel's gap, which the barrier for electrons subtracts, is unchecked, as are the density, the permittivity and the bonds.", "properties": {}}, "caveats": ["The potential feels no long-range field, and it sets where the ions near the interface end up, and so the interface's dipole. Melting eight pairs again in r²SCAN moved their mean barriers by up to 0.7 eV, and the standard errors leave that out.", "A stack has a gap if r²SCAN gives it over 0.3 eV at its one k-point. The others are averaged in, and the mean is unsound if they are the majority.", "By our own rule, a cell is partly crystallised if its cations' strongest Bragg peak is over half a perfect crystal's. Glassy ones have 0.15 to 0.4 of it, and some lie between.", "The hybrid's gaps of these glasses can miss those of real films by about 2 eV either way. Silica's is 9.9 eV against a measured 8.9 (Afanas'ev and Stesmans, 2000)."], "this_stack": {"electron_barrier_ev": null, "hole_barrier_ev": null, "r2scan_gap_at_one_k_point_ev": 0.298}, "mean_of_all_stacks": {"electron_barrier_ev": null, "hole_barrier_ev": null, "percent_with_a_gap": 40.0}, "partly_crystallised": false, "strongest_bragg_peak_of_the_cations": 0.13, "mean_atom_of_the_channel_faces": {"bonds_to_insulator_anions": 2.188, "bonds_to_insulator_cations": 0.062, "bonds_along_the_face": 0.0, "share_with_under_four_bonds": 0.125}, "largest_force_left_ev_angstrom": 0.135, "quench_ps": 13.8, "structure_from_learned_potential": {"lattice_angstrom": [[12.012, 0.0, 0.0], [0.0, 12.012, 0.0], [0.0, 0.0, 33.734]], "sites_fractional": [["In", 0.9963, 0.0041, 0.4364], ["In", 0.2833, 0.283, 0.4403], ["In", 0.0217, 0.4948, 0.4387], ["In", 0.2507, 0.7606, 0.4474], ["In", 0.5925, 0.0239, 0.4548], ["In", 0.8023, 0.2408, 0.4538], ["In", 0.5357, 0.5187, 0.4285], ["In", 0.7762, 0.78, 0.4405], ["P", 0.1464, 0.3826, 0.3937], ["As", 0.4031, 0.1244, 0.4094], ["P", 0.1452, 0.8896, 0.4015], ["As", 0.3859, 0.6469, 0.3987], ["P", 0.6552, 0.3688, 0.402], ["As", 0.8835, 0.1378, 0.3918], ["P", 0.6351, 0.886, 0.399], ["As", 0.8912, 0.631, 0.3999], ["In", 0.019, 0.2633, 0.3523], ["In", 0.2672, 0.0194, 0.3579], ["In", 0.0185, 0.7595, 0.3562], ["In", 0.2611, 0.516, 0.3536], ["In", 0.5132, 0.254, 0.3587], ["In", 0.7503, 0.0068, 0.3526], ["In", 0.5141, 0.7625, 0.3535], ["In", 0.7549, 0.5054, 0.3558], ["P", 0.125, 0.125, 0.3116], ["As", 0.375, 0.375, 0.3116], ["P", 0.125, 0.625, 0.3116], ["As", 0.375, 0.875, 0.3116], ["P", 0.625, 0.125, 0.3116], ["As", 0.875, 0.375, 0.3116], ["P", 0.625, 0.625, 0.3116], ["As", 0.875, 0.875, 0.3116], ["In", 0.004, 0.0, 0.267], ["In", 0.246, 0.25, 0.267], ["In", 0.004, 0.5, 0.267], ["In", 0.246, 0.75, 0.267], ["In", 0.504, 0.0, 0.267], ["In", 0.746, 0.25, 0.267], ["In", 0.504, 0.5, 0.267], ["In", 0.746, 0.75, 0.267], ["P", 0.125, 0.375, 0.2225], ["As", 0.375, 0.125, 0.2225], ["P", 0.125, 0.875, 0.2225], ["As", 0.375, 0.625, 0.2225], ["P", 0.625, 0.375, 0.2225], ["As", 0.875, 0.125, 0.2225], ["P", 0.625, 0.875, 0.2225], ["As", 0.875, 0.625, 0.2225], ["In", 0.004, 0.25, 0.178], ["In", 0.246, 0.0, 0.178], ["In", 0.004, 0.75, 0.178], ["In", 0.246, 0.5, 0.178], ["In", 0.504, 0.25, 0.178], ["In", 0.746, 0.0, 0.178], ["In", 0.504, 0.75, 0.178], ["In", 0.746, 0.5, 0.178], ["P", 0.125, 0.125, 0.1335], ["As", 0.375, 0.375, 0.1335], ["P", 0.125, 0.625, 0.1335], ["As", 0.375, 0.875, 0.1335], ["P", 0.625, 0.125, 0.1335], ["As", 0.875, 0.375, 0.1335], ["P", 0.625, 0.625, 0.1335], ["As", 0.875, 0.875, 0.1335], ["In", 0.0074, 0.9948, 0.0899], ["In", 0.2486, 0.246, 0.0907], ["In", 0.0051, 0.4964, 0.0886], ["In", 0.2438, 0.7484, 0.0894], ["In", 0.4994, 0.0084, 0.0884], ["In", 0.7411, 0.2546, 0.0874], ["In", 0.5087, 0.5014, 0.0877], ["In", 0.7501, 0.7385, 0.0872], ["P", 0.1274, 0.3665, 0.0451], ["As", 0.3653, 0.1263, 0.0426], ["P", 0.1199, 0.8631, 0.0445], ["As", 0.3744, 0.6265, 0.0425], ["P", 0.6287, 0.3848, 0.0393], ["As", 0.873, 0.1199, 0.0471], ["P", 0.621, 0.8746, 0.0451], ["As", 0.8734, 0.6034, 0.0408], ["In", 0.0358, 0.2115, 0.0049], ["In", 0.2283, 0.9967, 0.9986], ["In", 0.9863, 0.7486, 0.9976], ["In", 0.2637, 0.4771, 0.0022], ["In", 0.482, 0.2746, 0.0022], ["In", 0.7885, 0.9493, 0.0059], ["In", 0.4581, 0.7995, 0.0051], ["In", 0.76, 0.4828, 0.9843], ["O", 0.6427, 0.4637, 0.8775], ["Si", 0.8608, 0.6124, 0.5472], ["N", 0.0544, 0.5448, 0.7451], ["O", 0.9402, 0.6869, 0.5183], ["O", 0.1483, 0.3511, 0.7282], ["N", 0.9258, 0.9189, 0.5307], ["Si", 0.9748, 0.9552, 0.5765], ["O", 0.8908, 0.8947, 0.6057], ["O", 0.8865, 0.327, 0.7761], ["O", 0.7631, 0.4768, 0.8115], ["Si", 0.5674, 0.6792, 0.6734], ["O", 0.6298, 0.8609, 0.8495], ["N", 0.5631, 0.4048, 0.6419], ["Si", 0.8248, 0.4164, 0.6889], ["Si", 0.616, 0.1291, 0.7153], ["Si", 0.5719, 0.355, 0.6905], ["O", 0.7441, 0.0478, 0.8632], ["O", 0.2463, 0.7234, 0.5731], ["Si", 0.1986, 0.3565, 0.832], ["Si", 0.2247, 0.8214, 0.8724], ["O", 0.2897, 0.8595, 0.8317], ["O", 0.8961, 0.6343, 0.5927], ["Si", 0.0205, 0.6389, 0.7843], ["Si", 0.0943, 0.5304, 0.9311], ["O", 0.1714, 0.6088, 0.4634], ["Si", 0.458, 0.2492, 0.5634], ["Si", 0.4249, 0.4615, 0.5092], ["O", 0.2718, 0.2518, 0.8163], ["Si", 0.8007, 0.3825, 0.5591], ["Si", 0.6411, 0.9135, 0.7504], ["N", 0.3465, 0.4374, 0.4671], ["Si", 0.6131, 0.2555, 0.7886], ["O", 0.9791, 0.64, 0.6703], ["Si", 0.2032, 0.7558, 0.7585], ["Si", 0.0351, 0.6587, 0.7139], ["Si", 0.9807, 0.3635, 0.8758], ["O", 0.7629, 0.6869, 0.7842], ["Si", 0.4045, 0.9988, 0.5588], ["O", 0.9663, 0.7235, 0.7496], ["N", 0.3294, 0.6886, 0.7687], ["O", 0.8837, 0.114, 0.9513], ["O", 0.2774, 0.517, 0.7251], ["Si", 0.9858, 0.8114, 0.5061], ["Si", 0.9854, 0.2241, 0.5817], ["O", 0.8966, 0.7619, 0.9161], ["O", 0.6512, 0.3711, 0.7659], ["N", 0.4495, 0.6595, 0.7028], ["O", 0.7459, 0.842, 0.7286], ["Si", 0.6969, 0.7255, 0.7448], ["Si", 0.9747, 0.2415, 0.7971], ["O", 0.8563, 0.0542, 0.7294], ["O", 0.4731, 0.8878, 0.9028], ["N", 0.574, 0.7819, 0.7606], ["Si", 0.8158, 0.0635, 0.6833], ["Si", 0.3216, 0.4007, 0.9186], ["Si", 0.0005, 0.2241, 0.6658], ["O", 0.795, 0.7399, 0.6467], ["O", 0.6083, 0.6096, 0.6335], ["O", 0.7466, 0.226, 0.9074], ["Si", 0.3689, 0.9455, 0.9257], ["O", 0.7996, 0.7751, 0.9849], ["O", 0.3889, 0.1328, 0.5566], ["O", 0.8506, 0.3868, 0.869], ["O", 0.396, 0.5144, 0.9091], ["Si", 0.4665, 0.1806, 0.9167], ["O", 0.1231, 0.8143, 0.5138], ["O", 0.404, 0.3185, 0.6], ["O", 0.8465, 0.3337, 0.9681], ["O", 0.1507, 0.2226, 0.4748], ["Si", 0.2706, 0.6009, 0.8038], ["Si", 0.9884, 0.0225, 0.9484], ["O", 0.744, 0.6521, 0.8614], ["N", 0.6851, 0.1672, 0.7594], ["Si", 0.6715, 0.4894, 0.6281], ["N", 0.6456, 0.1731, 0.478], ["O", 0.3749, 0.3784, 0.97], ["O", 0.7499, 0.3052, 0.5235], ["Si", 0.3976, 0.624, 0.882], ["O", 0.4146, 0.5472, 0.5948], ["Si", 0.7769, 0.7366, 0.9396], ["O", 0.9376, 0.6312, 0.8218], ["N", 0.1034, 0.0889, 0.9667], ["Si", 0.6354, 0.636, 0.5006], ["O", 0.4685, 0.9542, 0.5981], ["Si", 0.3614, 0.6462, 0.5672], ["O", 0.0948, 0.8939, 0.5836], ["Si", 0.7298, 0.3971, 0.849], ["O", 0.7311, 0.6405, 0.5344], ["O", 0.9011, 0.0896, 0.4811], ["Si", 0.5762, 0.8118, 0.8898], ["Si", 0.4659, 0.8102, 0.5186], ["O", 0.6697, 0.8581, 0.5973], ["Si", 0.3085, 0.9242, 0.789], ["O", 0.5451, 0.1953, 0.9549], ["O", 0.9293, 0.3315, 0.6826], ["O", 0.0418, 0.2699, 0.5414], ["O", 0.743, 0.9275, 0.4808], ["O", 0.9806, 0.9666, 0.9039], ["Si", 0.7422, 0.9311, 0.8377], ["N", 0.0506, 0.3171, 0.834], ["O", 0.3554, 0.7854, 0.4941], ["O", 0.7091, 0.1424, 0.6799], ["N", 0.7253, 0.968, 0.7898], ["O", 0.1032, 0.1776, 0.6922], ["Si", 0.4421, 0.7507, 0.7469], ["N", 0.7253, 0.602, 0.9372], ["N", 0.8025, 0.5071, 0.6502], ["O", 0.6778, 0.8191, 0.9226], ["Si", 0.8706, 0.6306, 0.6409], ["O", 0.9736, 0.2665, 0.9096], ["O", 0.0873, 0.8032, 0.8717], ["Si", 0.7822, 0.4126, 0.7702], ["O", 0.3934, 0.2884, 0.9043], ["O", 0.9782, 0.0895, 0.5783], ["Si", 0.4328, 0.436, 0.6231], ["Si", 0.9585, 0.8443, 0.8833], ["Si", 0.3497, 0.1808, 0.7865], ["O", 0.8891, 0.1342, 0.803], ["O", 0.4818, 0.9486, 0.5211], ["N", 0.1484, 0.6828, 0.7991], ["Si", 0.6798, 0.1654, 0.8717], ["N", 0.6758, 0.2687, 0.8349], ["N", 0.5734, 0.0005, 0.7215], ["N", 0.2037, 0.4611, 0.9443], ["O", 0.5304, 0.7934, 0.6494], ["N", 0.2169, 0.4652, 0.7976], ["Si", 0.1722, 0.4667, 0.7491], ["O", 0.1926, 0.8903, 0.7656], ["Si", 0.8275, 0.0026, 0.5083], ["N", 0.5345, 0.6736, 0.8874], ["N", 0.3292, 0.5583, 0.5271], ["Si", 0.3936, 0.5257, 0.7024], ["O", 0.4944, 0.4416, 0.716], ["O", 0.3548, 0.4714, 0.6596], ["Si", 0.7774, 0.8622, 0.6279], ["O", 0.5449, 0.5299, 0.5021], ["O", 0.2841, 0.9391, 0.553], ["O", 0.6697, 0.6513, 0.705], ["O", 0.293, 0.712, 0.8901], ["N", 0.3574, 0.8991, 0.9726], ["O", 0.3673, 0.5886, 0.8368], ["O", 0.5304, 0.231, 0.7022], ["O", 0.8243, 0.4816, 0.7316], ["O", 0.5506, 0.1411, 0.8811], ["O", 0.9177, 0.1194, 0.6588], ["O", 0.2379, 0.3941, 0.8753], ["Si", 0.6782, 0.1857, 0.5266], ["O", 0.9468, 0.9235, 0.9786], ["O", 0.7027, 0.4491, 0.5826], ["Si", 0.8574, 0.2396, 0.934], ["O", 0.5866, 0.2058, 0.5616], ["O", 0.7074, 0.3525, 0.6917], ["O", 0.4519, 0.3414, 0.528], ["O", 0.1318, 0.4329, 0.4991], ["O", 0.7734, 0.9513, 0.6624], ["O", 0.343, 0.0506, 0.799], ["O", 0.2841, 0.185, 0.7433], ["O", 0.3787, 0.0792, 0.9229], ["O", 0.9564, 0.3423, 0.47], ["O", 0.9525, 0.8341, 0.4599], ["O", 0.4778, 0.2295, 0.7878], ["O", 0.877, 0.4796, 0.5385], ["O", 0.0714, 0.1889, 0.7693], ["O", 0.051, 0.2542, 0.622], ["O", 0.0513, 0.6309, 0.9562], ["Si", 0.5354, 0.8346, 0.6038], ["Si", 0.6572, 0.592, 0.892], ["Si", 0.2387, 0.5157, 0.4894], ["O", 0.7574, 0.0798, 0.54], ["N", 0.8587, 0.8407, 0.8442], ["Si", 0.7949, 0.0829, 0.7719], ["Si", 0.1921, 0.8399, 0.5563], ["O", 0.0242, 0.4827, 0.8946], ["O", 0.2502, 0.92, 0.9036], ["O", 0.6843, 0.6227, 0.4563], ["O", 0.8683, 0.2938, 0.5859], ["Si", 0.1563, 0.2194, 0.7337], ["N", 0.466, 0.7514, 0.5659], ["Si", 0.8224, 0.7037, 0.8272], ["O", 0.5745, 0.7566, 0.4975], ["O", 0.1535, 0.7272, 0.7136], ["O", 0.3948, 0.8796, 0.755], ["Si", 0.0686, 0.308, 0.4966]]}, "structure_after_r2scan": {"lattice_angstrom": [[12.012, 0.0, 0.0], [0.0, 12.012, 0.0], [0.0, 0.0, 33.734]], "sites_fractional": [["In", 0.9873, 0.9977, 0.4403], ["In", 0.2677, 0.2757, 0.4429], ["In", 0.0089, 0.4887, 0.441], ["In", 0.2417, 0.7495, 0.447], ["In", 0.579, 0.0146, 0.4566], ["In", 0.7892, 0.2336, 0.4559], ["In", 0.5367, 0.5158, 0.4297], ["In", 0.7666, 0.7771, 0.4431], ["P", 0.1353, 0.3787, 0.3952], ["As", 0.394, 0.1212, 0.4108], ["P", 0.137, 0.8854, 0.403], ["As", 0.3821, 0.6382, 0.3998], ["P", 0.6518, 0.3638, 0.403], ["As", 0.8786, 0.1319, 0.3944], ["P", 0.6291, 0.8822, 0.3996], ["As", 0.883, 0.6283, 0.4018], ["In", 0.0122, 0.2566, 0.3533], ["In", 0.2615, 0.0146, 0.3587], ["In", 0.0125, 0.7547, 0.3572], ["In", 0.2547, 0.5091, 0.3547], ["In", 0.5076, 0.2496, 0.3596], ["In", 0.7472, 0.0038, 0.3537], ["In", 0.509, 0.7573, 0.3543], ["In", 0.7514, 0.5022, 0.3564], ["P", 0.125, 0.125, 0.3116], ["As", 0.375, 0.375, 0.3116], ["P", 0.125, 0.625, 0.3116], ["As", 0.375, 0.875, 0.3116], ["P", 0.625, 0.125, 0.3116], ["As", 0.875, 0.375, 0.3116], ["P", 0.625, 0.625, 0.3116], ["As", 0.875, 0.875, 0.3116], ["In", 0.004, 0.0, 0.267], ["In", 0.246, 0.25, 0.267], ["In", 0.004, 0.5, 0.267], ["In", 0.246, 0.75, 0.267], ["In", 0.504, 0.0, 0.267], ["In", 0.746, 0.25, 0.267], ["In", 0.504, 0.5, 0.267], ["In", 0.746, 0.75, 0.267], ["P", 0.125, 0.375, 0.2225], ["As", 0.375, 0.125, 0.2225], ["P", 0.125, 0.875, 0.2225], ["As", 0.375, 0.625, 0.2225], ["P", 0.625, 0.375, 0.2225], ["As", 0.875, 0.125, 0.2225], ["P", 0.625, 0.875, 0.2225], ["As", 0.875, 0.625, 0.2225], ["In", 0.004, 0.25, 0.178], ["In", 0.246, 0.0, 0.178], ["In", 0.004, 0.75, 0.178], ["In", 0.246, 0.5, 0.178], ["In", 0.504, 0.25, 0.178], ["In", 0.746, 0.0, 0.178], ["In", 0.504, 0.75, 0.178], ["In", 0.746, 0.5, 0.178], ["P", 0.125, 0.125, 0.1335], ["As", 0.375, 0.375, 0.1335], ["P", 0.125, 0.625, 0.1335], ["As", 0.375, 0.875, 0.1335], ["P", 0.625, 0.125, 0.1335], ["As", 0.875, 0.375, 0.1335], ["P", 0.625, 0.625, 0.1335], ["As", 0.875, 0.875, 0.1335], ["In", 0.0041, 0.9978, 0.0896], ["In", 0.2442, 0.2494, 0.0901], ["In", 0.0, 0.5008, 0.0882], ["In", 0.2387, 0.7541, 0.0893], ["In", 0.4947, 0.0108, 0.089], ["In", 0.7422, 0.2544, 0.0889], ["In", 0.5041, 0.5049, 0.0864], ["In", 0.7449, 0.7426, 0.0867], ["P", 0.1171, 0.3678, 0.0452], ["As", 0.3554, 0.1214, 0.0436], ["P", 0.1074, 0.8616, 0.0446], ["As", 0.3647, 0.6312, 0.0434], ["P", 0.6304, 0.381, 0.0429], ["As", 0.8657, 0.1187, 0.0477], ["P", 0.6119, 0.8775, 0.0456], ["As", 0.8632, 0.6045, 0.0406], ["In", 0.0167, 0.2189, 0.0038], ["In", 0.2088, 0.001, 0.9991], ["In", 0.9699, 0.7489, 0.9961], ["In", 0.2582, 0.4747, 0.0033], ["In", 0.4772, 0.2731, 0.0086], ["In", 0.7759, 0.9541, 0.0053], ["In", 0.4436, 0.8054, 0.0068], ["In", 0.7445, 0.4809, 0.9856], ["O", 0.6149, 0.4623, 0.8811], ["Si", 0.8383, 0.6082, 0.5499], ["N", 0.0219, 0.5452, 0.7459], ["O", 0.9193, 0.6808, 0.521], ["O", 0.1201, 0.3512, 0.7267], ["N", 0.9081, 0.912, 0.5348], ["Si", 0.9578, 0.9506, 0.5804], ["O", 0.8728, 0.8956, 0.6107], ["O", 0.8508, 0.3274, 0.7774], ["O", 0.7343, 0.4766, 0.8147], ["Si", 0.5398, 0.6787, 0.6743], ["O", 0.6025, 0.8574, 0.8508], ["N", 0.5355, 0.4003, 0.6437], ["Si", 0.7928, 0.4168, 0.6923], ["Si", 0.5811, 0.1299, 0.7179], ["Si", 0.5396, 0.3551, 0.6928], ["O", 0.7079, 0.0465, 0.866], ["O", 0.23, 0.7186, 0.5759], ["Si", 0.1624, 0.3566, 0.8286], ["Si", 0.1983, 0.8209, 0.8737], ["O", 0.2635, 0.8611, 0.8335], ["O", 0.8701, 0.6323, 0.5955], ["Si", 0.9888, 0.6373, 0.7856], ["Si", 0.0758, 0.5156, 0.9346], ["O", 0.1555, 0.6027, 0.4642], ["Si", 0.4397, 0.245, 0.5635], ["Si", 0.4087, 0.4576, 0.5096], ["O", 0.2374, 0.25, 0.8169], ["Si", 0.7769, 0.3774, 0.5612], ["Si", 0.6073, 0.9149, 0.7523], ["N", 0.3272, 0.4302, 0.4689], ["Si", 0.5805, 0.2573, 0.7909], ["O", 0.9493, 0.6405, 0.6722], ["Si", 0.17, 0.7577, 0.7603], ["Si", 0.002, 0.6609, 0.7157], ["Si", 0.9502, 0.3578, 0.8773], ["O", 0.7279, 0.6883, 0.7869], ["Si", 0.3855, 0.9953, 0.5587], ["O", 0.9331, 0.7235, 0.7519], ["N", 0.2969, 0.6899, 0.7688], ["O", 0.859, 0.1071, 0.9534], ["O", 0.2427, 0.5224, 0.7225], ["Si", 0.9685, 0.8048, 0.5098], ["Si", 0.9636, 0.2204, 0.584], ["O", 0.875, 0.7616, 0.9183], ["O", 0.6147, 0.3763, 0.7698], ["N", 0.4181, 0.661, 0.7022], ["O", 0.7121, 0.8427, 0.7308], ["Si", 0.6631, 0.7265, 0.7468], ["Si", 0.9397, 0.2423, 0.7975], ["O", 0.8208, 0.057, 0.7303], ["O", 0.4485, 0.8885, 0.9042], ["N", 0.5392, 0.7822, 0.7618], ["Si", 0.7794, 0.0657, 0.6843], ["Si", 0.2843, 0.4039, 0.9107], ["Si", 0.966, 0.2239, 0.6679], ["O", 0.767, 0.7399, 0.6489], ["O", 0.5813, 0.6056, 0.6353], ["O", 0.7162, 0.2211, 0.9109], ["Si", 0.344, 0.9436, 0.9276], ["O", 0.7799, 0.7786, 0.9859], ["O", 0.3699, 0.1294, 0.5557], ["O", 0.8202, 0.3864, 0.873], ["O", 0.3662, 0.5113, 0.9068], ["Si", 0.4343, 0.1812, 0.9212], ["O", 0.1044, 0.8066, 0.5178], ["O", 0.3813, 0.3141, 0.5994], ["O", 0.8303, 0.327, 0.9695], ["O", 0.1353, 0.2181, 0.4783], ["Si", 0.2405, 0.6001, 0.8031], ["Si", 0.97, 0.0225, 0.9487], ["O", 0.7173, 0.6517, 0.8643], ["N", 0.6528, 0.1713, 0.7614], ["Si", 0.644, 0.485, 0.6301], ["N", 0.632, 0.1643, 0.4791], ["O", 0.4012, 0.4077, 0.9866], ["O", 0.728, 0.3021, 0.5247], ["Si", 0.3714, 0.6245, 0.8809], ["O", 0.3961, 0.5428, 0.5951], ["Si", 0.7535, 0.7368, 0.9411], ["O", 0.9061, 0.6299, 0.8233], ["N", 0.0831, 0.0925, 0.9673], ["Si", 0.6184, 0.6334, 0.502], ["O", 0.4516, 0.9527, 0.5978], ["Si", 0.3441, 0.6429, 0.5679], ["O", 0.0776, 0.8885, 0.5875], ["Si", 0.7003, 0.3963, 0.8517], ["O", 0.7089, 0.6378, 0.5373], ["O", 0.8873, 0.0815, 0.4839], ["Si", 0.5503, 0.8103, 0.8914], ["Si", 0.4473, 0.8055, 0.5192], ["O", 0.6513, 0.8558, 0.5972], ["Si", 0.2771, 0.925, 0.7902], ["O", 0.5156, 0.1917, 0.9582], ["O", 0.8971, 0.331, 0.6862], ["O", 0.0236, 0.2681, 0.5446], ["O", 0.7284, 0.9201, 0.484], ["O", 0.9557, 0.9668, 0.9045], ["Si", 0.7121, 0.9318, 0.839], ["N", 0.0171, 0.3188, 0.8342], ["O", 0.3359, 0.7801, 0.4956], ["O", 0.6717, 0.1432, 0.6815], ["N", 0.6933, 0.9698, 0.7916], ["O", 0.067, 0.1729, 0.6943], ["Si", 0.4086, 0.7524, 0.7465], ["N", 0.702, 0.6018, 0.9398], ["N", 0.7734, 0.5055, 0.6529], ["O", 0.6518, 0.8167, 0.9245], ["Si", 0.8407, 0.6293, 0.6432], ["O", 0.9443, 0.2545, 0.9086], ["O", 0.0611, 0.8028, 0.8732], ["Si", 0.747, 0.4146, 0.7727], ["O", 0.3533, 0.2891, 0.9129], ["O", 0.963, 0.0854, 0.5811], ["Si", 0.4078, 0.4313, 0.6232], ["Si", 0.9323, 0.8443, 0.8841], ["Si", 0.3177, 0.1804, 0.7871], ["O", 0.857, 0.134, 0.8043], ["O", 0.4625, 0.9441, 0.5209], ["N", 0.1173, 0.6805, 0.8005], ["Si", 0.6466, 0.166, 0.8743], ["N", 0.6454, 0.2688, 0.8376], ["N", 0.5379, 0.0031, 0.7253], ["N", 0.187, 0.4433, 0.9464], ["O", 0.5099, 0.7937, 0.6498], ["N", 0.1878, 0.4642, 0.7955], ["Si", 0.1408, 0.4683, 0.7471], ["O", 0.1582, 0.8912, 0.7692], ["Si", 0.8123, 0.9963, 0.5114], ["N", 0.5073, 0.6719, 0.8895], ["N", 0.3137, 0.5554, 0.5275], ["Si", 0.3611, 0.5273, 0.701], ["O", 0.4604, 0.4442, 0.7166], ["O", 0.3259, 0.4676, 0.6585], ["Si", 0.7544, 0.8624, 0.6297], ["O", 0.5294, 0.5256, 0.5019], ["O", 0.2655, 0.9338, 0.5546], ["O", 0.6386, 0.6512, 0.7072], ["O", 0.2669, 0.7102, 0.8906], ["N", 0.3367, 0.899, 0.9748], ["O", 0.3383, 0.5883, 0.836], ["O", 0.4958, 0.2332, 0.7055], ["O", 0.7909, 0.4848, 0.7346], ["O", 0.5159, 0.1503, 0.884], ["O", 0.8804, 0.1228, 0.6596], ["O", 0.2047, 0.3989, 0.8714], ["Si", 0.6605, 0.1801, 0.528], ["O", 0.9367, 0.9221, 0.9798], ["O", 0.6782, 0.4423, 0.585], ["Si", 0.8313, 0.232, 0.9352], ["O", 0.5678, 0.1994, 0.5629], ["O", 0.675, 0.354, 0.6958], ["O", 0.4396, 0.3386, 0.5286], ["O", 0.1138, 0.4298, 0.5015], ["O", 0.7398, 0.9522, 0.6635], ["O", 0.3112, 0.0512, 0.8005], ["O", 0.2513, 0.184, 0.7443], ["O", 0.3486, 0.0779, 0.9256], ["O", 0.941, 0.3368, 0.4725], ["O", 0.9393, 0.8291, 0.4633], ["O", 0.4447, 0.2306, 0.7903], ["O", 0.8541, 0.4754, 0.5418], ["O", 0.0396, 0.1948, 0.7704], ["O", 0.0224, 0.2555, 0.6252], ["O", 0.0399, 0.6196, 0.9592], ["Si", 0.5173, 0.833, 0.6039], ["Si", 0.631, 0.5908, 0.8949], ["Si", 0.2222, 0.5103, 0.4908], ["O", 0.7412, 0.0761, 0.5421], ["N", 0.8292, 0.8408, 0.8464], ["Si", 0.7608, 0.0847, 0.7731], ["Si", 0.1738, 0.8347, 0.5595], ["O", 0.0001, 0.4701, 0.8994], ["O", 0.2242, 0.9154, 0.9065], ["O", 0.6745, 0.6201, 0.4587], ["O", 0.8437, 0.2858, 0.5869], ["Si", 0.124, 0.2198, 0.7342], ["N", 0.4487, 0.7482, 0.5666], ["Si", 0.7918, 0.7039, 0.829], ["O", 0.5549, 0.752, 0.4974], ["O", 0.1186, 0.7321, 0.7157], ["O", 0.3588, 0.8804, 0.755], ["Si", 0.0522, 0.3037, 0.4997]]}, "definitions": "The barrier for holes is the channel's valence edge less the insulator's, and that for electrons is the insulator's conduction edge less the channel's. By our own rule, the glass's valence edge passes over one filled level for every 20 anions, which in oxides usually puts it 0.2 to 0.7 eV under the highest, and with nitrogen can put it further. Its conduction edge passes over up to as many empty levels that are spread over fewer than ten atoms.", "notes_on_the_results": {"why_null": "Most of this design's stacks have no gap, so charge can cross their interfaces and pin the line-up. The mean barriers are left null, as are those of each stack with no gap."}, "run_times": ["r²SCAN and HSE06 on the channel's crystal in our DFT code (8 atoms): 118 s on 16 vCPUs (AMD EPYC).", "melt, quench and vibrations of the glass with PET-MAD, 6 runs (121 atoms): 1,526 to 1,768 s each on 4 vCPUs (Intel Xeon).", "r²SCAN relaxation of the glass in our DFT code, 6 runs (121 atoms): 119 to 493 s each on 16 vCPUs (AMD EPYC, Intel Xeon).", "levels of the glass in our DFT code, once with HSE06 and twice with dielectric-dependent PBE0, 6 runs (121 atoms): 172 to 542 s each on 16 vCPUs (AMD EPYC, Intel Xeon).", "melt and quench of the insulator on the channel with PET-MAD, 10 runs (271 atoms): 599 to 2,155 s each on 16 vCPUs (AMD EPYC, Intel Xeon).", "r²SCAN relaxation of the stack in our DFT code, 10 runs (271 atoms): 300 to 560 s each on 16 vCPUs (AMD EPYC, Intel Xeon)."]}